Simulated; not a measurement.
{"formula": "Sc2O3", "space_group": "R-3c", "property": "electric field gradients and quadrupole couplings", "method": {"name": "r²SCAN", "program": "dft", "known_error": "In our tests on 74 crystals, 83 quadrupole couplings of various elements lay typically 10% from the measured ones, and within 25% four times in five, though small ones can be far off."}, "notes": ["The gradients are for atoms at rest. Vzz is the tensor's principal value of largest size. A coupling is the size of eQVzz/h, for the isotope's tabulated quadrupole moment Q (Stone, IAEA, INDC(NDS)-0833, 2021).", "The remaining notes are on the crystal's structure and ground state.", "The gap in r²SCAN is typically 20 to 30% too narrow, by our tests."], "caution": "The crystal's structure or ground state is in some doubt; see the notes after the results.", "values": {"sites": {"Sc": {"Vzz_1e21_V_per_m2": 1.92, "asymmetry": 0.0, "Vzz_axis": "along c", "isotope": "45Sc", "quadrupole_coupling_size_MHz": 10.2, "highest_NQR_line_MHz": 2.19}, "O": {"Vzz_1e21_V_per_m2": -1.41, "asymmetry": 0.14, "isotope": "17O", "quadrupole_coupling_size_MHz": 0.874, "highest_NQR_line_MHz": 0.261}}}, "structure": {"cell": {"a": 5.333, "c": 14.222}, "sites": [["Sc", "12c", 0, 0, 0.1441], ["O", "18e", 0.2992, 0, 0.25]], "relaxed_in": "r²SCAN", "starting_structure": "a calculated one from the Materials Project"}, "ground_state": {"method": "r²SCAN", "program": "dft", "energy_above_hull_meV_per_atom": 37, "magnetic_order": "none"}, "notes_on_the_results": {"notes": ["The remaining notes are on the crystal's structure and ground state.", "The crystal lies 37 meV per atom above another structure of this formula, a measured one (COD 4501808) in space group Ia-3."]}, "run_times": {"this_property": ["r²SCAN single point with electric field gradients (10 atoms, 7×7×7 k-mesh): 6 s on 4 vCPUs (AMD EPYC)."]}}